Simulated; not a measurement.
{"formula": "Rb2Li2TiS4", "space_group": "P4_2/mcm", "property": "electric field gradients and quadrupole couplings", "method": {"name": "r²SCAN+rVV10", "program": "dft", "known_error": "In our tests on 74 crystals, 83 quadrupole couplings of various elements lay typically 10% from the measured ones, and within 25% four times in five, though small ones can be far off."}, "notes": ["The gradients are for atoms at rest. Vzz is the tensor's principal value of largest size. A coupling is the size of eQVzz/h, for the isotope's tabulated quadrupole moment Q (Stone, IAEA, INDC(NDS)-0833, 2021).", "The remaining notes are on the crystal's structure and ground state.", "The gap in r²SCAN+rVV10 is typically 20 to 30% too narrow, by our tests."], "structure": {"cell": {"a": 5.869, "c": 12.936}, "sites": [["Rb", "4i", 0.2677, 0.2677, 0], ["Li", "4e", 0, 0.5, 0.25], ["Ti", "2b", 0, 0, 0.25], ["S", "8o", 0.2245, 0.2245, 0.3483]], "relaxed_in": "r²SCAN+rVV10", "starting_structure": "a guess, made by putting other elements into another crystal's structure, and relaxing or resizing it with learned potentials"}, "values": {"sites": {"Rb": {"Vzz_1e21_V_per_m2": -0.57, "asymmetry": 0.73, "isotope": "87Rb", "quadrupole_coupling_size_MHz": 1.83, "highest_NQR_line_MHz": 0.994}, "Li": {"Vzz_1e21_V_per_m2": 0.059, "asymmetry": 0.47, "isotope": "7Li", "quadrupole_coupling_size_MHz": 0.057, "highest_NQR_line_MHz": 0.029}, "Ti": {"Vzz_1e21_V_per_m2": 0.28, "asymmetry": 0.0, "Vzz_axis": "along c", "isotope": "49Ti", "quadrupole_coupling_size_MHz": 1.66, "highest_NQR_line_MHz": 0.356}, "S": {"Vzz_1e21_V_per_m2": 1.19, "asymmetry": 0.06, "isotope": "33S", "quadrupole_coupling_size_MHz": 2.0, "highest_NQR_line_MHz": 1.0}}}, "ground_state": {"method": "r²SCAN+rVV10", "program": "dft", "energy_above_hull_meV_per_atom": 0, "magnetic_order": "none"}, "run_times": {"this_property": ["r²SCAN+rVV10 single point with electric field gradients (18 atoms, 100 k-points): 31 s on 4 vCPUs (Intel Xeon)."]}}